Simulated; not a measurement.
{"formula": "Sr3CrN4", "space_group": "Pmn2_1", "property": "effective masses", "method": {"name": "r²SCAN without spin–orbit coupling or phonons, as the bare bands' conductivity masses, averaged over each edge's carriers at 300 K", "program": "The DFT code and BoltzTraP2 26.3.1", "known_error": "We have no test on the edges of a gap that may lie between d levels, whose masses depend strongly on the functional."}, "notes": ["A carrier's mass is the harmonic mean over directions.", "The distance to the next band is the least at one k-point, among the states within 0.1 eV of the edge.", "Coordinates of k are in the reciprocal axes of the conventional cell.", "The remaining notes are on the crystal's structure and ground state.", "The gap in r²SCAN is typically 20 to 30% too narrow, by our tests."], "caution": "The crystal's structure or ground state is in some doubt; see the notes after the results.", "values": {"electron_mass_mₑ": 1.8, "electron_masses_by_direction_mₑ": {"along c": 1.3, "along b": 1.6, "along a": 3.7}, "electron_density_of_states_mass_mₑ": 2.9, "effective_density_of_conduction_states_at_300_K_per_cm3": 1.2e+20, "conduction_bottom_at": "near k = (0, 0.5, 0.29)", "distance_to_the_next_conduction_band_eV": 0.13, "hole_mass_mₑ": 2.6, "hole_masses_by_direction_mₑ": {"along b": 1.9, "along a": 2.8, "along c": 4.0}, "hole_density_of_states_mass_mₑ": 2.6, "effective_density_of_valence_states_at_300_K_per_cm3": 1e+20, "valence_top_at": "zone-boundary point k = (0, 0.5, 0)", "distance_to_the_next_valence_band_eV": 0.06}, "structure": {"cell": {"a": 7.723, "b": 6.824, "c": 5.509}, "sites": [["Sr", "2a", 0, 0.1289, 0], ["Sr", "4b", 0.24, 0.3272, 0.4994], ["Cr", "2a", 0, 0.8168, 0.4544], ["N", "2a", 0, 0.0703, 0.5221], ["N", "2a", 0, 0.8055, 0.145], ["N", "4b", 0.194, 0.6975, 0.5413]], "relaxed_in": "r²SCAN", "starting_structure": "a guess, made by putting other elements into a known structure and scaling its cell"}, "ground_state": {"method": "r²SCAN", "program": "dft", "energy_above_hull_meV_per_atom": 169, "magnetic_order": "none"}, "notes_on_the_results": {"notes": ["The remaining notes are on the crystal's structure and ground state.", "The crystal lies 169 meV per atom above another structure of this formula, a measured one (COD 8100364) in space group Pbca."]}, "run_times": {"this_property": ["r²SCAN single point with band energies, 2 runs (16 atoms, 36 k-points): 12 s (bands at 1 k-point) and 27 s (bands at 42 k-points) on 4 vCPUs (AMD EPYC).", "r²SCAN single point with band energies, 5 runs (16 atoms, 36 k-points): from 11 s (bands at 64 k-points) to 25 s (bands at 320 k-points) on 16 vCPUs (AMD EPYC), summing to 1.7 min.", "BoltzTraP2, band interpolation and Boltzmann transport (16 atoms, 10 bands, 565 irreducible k-points): 13 s on 4 vCPUs (AMD EPYC).", "Together these used 30 vCPU-minutes."]}}